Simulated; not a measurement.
{"formula": "CsPtNpO6", "space_group": "Imma", "property": "Mössbauer parameters", "of": {"nucleus": "237Np"}, "method": {"name": "r²SCAN", "program": "dft", "known_error": "In our tests its isomer shifts missed 6 measured ones by 6 mm/s on average, of a range of 92."}, "notes": ["The parameters are for atoms at rest. They are calculated with harder PAW data than usual. Velocities are for the γ ray of 59.54 keV. The coupling is eQVzz, for the ground level's tabulated quadrupole moment Q of +3886 mb (Stone, IAEA, INDC(NDS)-0833, 2021).", "The isomer shift is against NpAl₂, from the density at the nucleus by a straight line that is fitted to the measured shifts of 6 sites. So few sites, of which only one is in a metal, make the known error itself unsure. The one of Np(VI) was missed by 16 mm/s when it was left out of the fit. We haven't compared this nucleus's calculated couplings with measured ones.", "Spin–orbit coupling is left out, which can move the gradients at and beside Pt and Np. In our tests it moved some heavy elements' by next to nothing, and Bi's in Bi₂Se₃ by over half.", "The gradients are those of the magnetic state, whose order, uneven filling of the orbitals or slight distortion can give a site a gradient or an asymmetry that the structure's symmetry forbids.", "A range runs over a site's atoms, which the magnetic state makes differ.", "The remaining notes are on the crystal's structure and ground state.", "A partly filled 5f shell has several states in r²SCAN, and a calculation can end in one that is up to 0.1 eV per atom above the lowest, with another gap and another ranking of the magnetic orders.", "The ground state's moments on neptunium are the spins alone, without the orbital moments that spin–orbit coupling brings. The real moments on neptunium, and their order, may be quite different, or they may vanish.", "r²SCAN puts the filled 5f levels of neptunium too high and the empty ones too low, which can close a gap, and then makes its magnetic order unreliable.", "Without a U, r²SCAN can turn an insulating oxide or halide with moments into a metal.", "r²SCAN can give a metal moments that are too large, or that the real one lacks, and can choose the wrong order."], "caution": "The crystal's structure or ground state is in some doubt; see the notes after the results.", "structure": {"cell": {"a": 7.174, "b": 7.798, "c": 10.568}, "sites": [["Cs", "4e", 0, 0.25, 0.6199], ["Pt", "4c", 0.25, 0.25, 0.25], ["Np", "4a", 0, 0, 0], ["O", "4e", 0, 0.25, 0.3203], ["O", "4e", 0, 0.25, 0.9255], ["O", "16j", 0.1972, 0.0673, 0.1249]], "relaxed_in": "r²SCAN", "starting_structure": "a calculated one from the Alexandria database"}, "values": {"sites": {"Np": {"isomer_shift_mm_per_s": {"from": -68, "to": -66}, "quadrupole_coupling_mm_per_s": null}}}, "ground_state": {"method": "r²SCAN", "program": "dft", "energy_above_hull_meV_per_atom": 57, "magnetic_order": "ferrimagnetic"}, "notes_on_the_results": {"notes": ["At Np the calculation gives a quadrupole coupling eQVzz of +32.78 to +34.59 mm/s, from Vzz = +16.8 to +17.7 along a and η = 0.37 to 0.55, with Vzz in 10²¹ V/m².", "No quadrupole coupling is given as a value, since the f shell may be partly filled, and this calculation can't be relied on for which of its orbitals are filled.", "No hyperfine field is given, since at Np it usually comes mostly from the 5f electrons' orbital moment, which needs spin–orbit coupling.", "The remaining notes are on the crystal's structure and ground state.", "In its magnetic order, a distortion shifts atoms by up to 0.02 Å, which is averaged out in the structure that is given."]}, "run_times": {"this_property": ["r²SCAN single point with electric field gradients, 2 runs (36 atoms, spin-polarised, 800 eV cutoff): 13 min (96 k-points) and 30 min (192 k-points) on 16 vCPUs (Intel Xeon)."]}}